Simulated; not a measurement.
{"formula": "C10H18Al2N2O12", "space_group": "C2", "property": "spin–orbit splittings at the band edges", "method": {"name": "r²SCAN with spin–orbit coupling", "program": "dft", "known_error": "In our tests on 11 semiconductors with no atom heavier than tellurium, r²SCAN's split-off energies were typically 5% under the measured ones (in Carrier and Wei, arXiv:cond-mat/0403409), while its gaps are usually too narrow, and its spin splittings have had only one test against measurement (Sakano et al., arXiv:1205.3005)."}, "notes": ["The bands, and so the gap, were made self-consistent with spin–orbit coupling, with no atom moved.", "Coordinates of k are in the reciprocal axes of the conventional cell.", "The remaining notes are on the crystal's structure and ground state.", "In a crystal of molecules, the gap in r²SCAN+rVV10 was typically 35 to 45% narrower than by G₀W₀ in our tests."], "structure": {"cell": {"a": 10.904, "b": 9.443, "c": 7.569, "beta": 112.39}, "sites": [["N", "4c", 0.1511, 0.0003, 0.2013], ["H", "4c", 0.0214, 0.0655, 0.335], ["H", "4c", 0.0581, 0.5165, 0.2024], ["H", "4c", 0.1083, 0.8214, 0.8227], ["H", "4c", 0.1102, 0.0724, 0.9232], ["H", "4c", 0.1066, 0.2044, 0.0832], ["H", "4c", 0.1537, 0.5712, 0.6213], ["H", "4c", 0.1842, 0.1279, 0.4498], ["H", "4c", 0.2092, 0.532, 0.2256], ["H", "4c", 0.1919, 0.5902, 0.8658], ["Al", "4c", 0.118, 0.7788, 0.1665], ["C", "4c", 0.0754, 0.0959, 0.0369], ["C", "4c", 0.1257, 0.0371, 0.3746], ["C", "4c", 0.1333, 0.3825, 0.7619], ["C", "4c", 0.149, 0.9092, 0.5044], ["C", "4c", 0.2046, 0.5199, 0.7596], ["O", "4c", 0.0153, 0.3858, 0.7423], ["O", "4c", 0.0631, 0.7886, 0.9038], ["O", "4c", 0.1221, 0.5801, 0.1748], ["O", "4c", 0.1465, 0.7889, 0.4287], ["O", "4c", 0.1649, 0.9259, 0.6756], ["O", "4c", 0.2012, 0.2688, 0.7848]], "relaxed_in": "r²SCAN+rVV10", "starting_structure": "a measured one from the Crystallography Open Database"}, "values": {"r²SCAN_gap_without_the_coupling_eV": 5.32, "r²SCAN_gap_with_the_coupling_eV": 5.32, "valence_top_at": "zone-boundary point k = (0, 0, 0.5)", "conduction_bottom_at": "near k = (0.58, 0, 0.29)", "valence_spin_splitting_meV": 0, "valence_spin_splitting_coefficient_α_eV_Å": "under 0.05", "conduction_spin_splitting_meV": 0}, "ground_state": {"method": "r²SCAN+rVV10", "program": "dft", "energy_above_hull_meV_per_atom": 137, "magnetic_order": "none"}, "notes_on_the_results": {"notes": ["Without the coupling, neither edge is a threefold level that lies clear of the other bands, so no split-off energy is given.", "Spins at the valence edge: the band's two branches lie within 1 meV of each other. Near the zone-boundary point k = (0, 0, 0.5) they have no splitting that is linear in k, or one with a coefficient under 0.05 eV Å.", "Spins at the conduction edge: the band's two branches lie within 1 meV of each other. The edge is a valley away from the k-points at which time reversal makes them meet, so it has no linear coefficient."]}, "run_times": {"this_property": ["r²SCAN single point, 2 runs (44 atoms): 9 s (36 k-points) and 19 s (5×5×5 k-mesh) on 16 vCPUs (AMD EPYC).", "r²SCAN single point with band energies, 2 runs (44 atoms, 36 k-points): 9 s (bands at 21 k-points) and 22 s (bands at 64 k-points) on 16 vCPUs (AMD EPYC).", "r²SCAN+SOC single point with band energies (44 atoms, 36 k-points, with a search for the band edges over many further k-points): 91 s on 16 vCPUs (AMD EPYC).", "Together these used 40 vCPU-minutes."]}}